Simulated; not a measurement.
{"formula": "InSbTe3", "space_group": "R3m", "property": "Raman spectrum", "method": {"name": "harmonic modes at Γ, from force constants by displacements in r²SCAN+rVV10, and Born charges and Raman tensors by perturbation theory in r²SCAN, with Placzek's formula for a powder's areas at 532 nm and 300 K, off resonance", "program": "The DFT code, with our own scripts for the modes, their symmetries and their areas", "known_error": "In our tests on 40 insulators, half of 110 measured Raman lines were met within 1.4%, and nine in ten within 7%."}, "notes": ["Strongest means of largest area. Widths aren't calculated, and a narrow line may stand taller.", "Only a few kinds of bond are examined in naming a mode's motion, so it may also stretch others.", "Polar modes are given at their transverse frequencies, with only the Raman area that is scattered within about 15 cm⁻¹ of those. Their longitudinal and oblique waves scatter at other frequencies, and are left out of the lines, the total and the shares.", "Stability away from Γ wasn't calculated.", "The remaining notes are on the crystal's structure and ground state.", "Without spin–orbit coupling, a narrow gap in r²SCAN+rVV10 of a compound of Sb, Te, Hg or Tl can be too wide as well as too narrow.", "With spin–orbit coupling a gap in r²SCAN+rVV10 is usually too narrow, so it needn't be nearer the real one than the gap without."], "caution": "Some of these results are doubtful; see the notes after them.", "structure": {"cell": {"a": 4.277, "c": 30.417}, "sites": [["In", "3a", 0, 0, 0], ["Sb", "3a", 0, 0, 0.205], ["Te", "3a", 0, 0, 0.3826], ["Te", "3a", 0, 0, 0.604], ["Te", "3a", 0, 0, 0.8165]], "relaxed_in": "r²SCAN+rVV10", "starting_structure": "a calculated one, made by putting other elements into a structure from the Materials Project or the Crystallography Open Database and relaxing it with the learned potential PET-OMat"}, "values": {"lines_allowed_by_symmetry": 8, "strongest_line_cm-1": null, "strongest_line_percent_of_area": null, "strongest_line_efficiency_1e-9_per_cm_per_sr": null, "total_efficiency_1e-9_per_cm_per_sr": null, "lines": [{"frequency_cm-1": 38, "symmetry": "E", "area_percent_of_strongest": null, "kinetic_energy_and_motion": "Te 58%, In 29%"}, {"frequency_cm-1": 67, "symmetry": "E", "area_percent_of_strongest": null, "kinetic_energy_and_motion": "Te 54%, Sb 44%; stretches Sb–Te"}, {"frequency_cm-1": 69, "symmetry": "A1", "area_percent_of_strongest": null, "kinetic_energy_and_motion": "Te 66%, Sb 20%"}, {"frequency_cm-1": 107, "symmetry": "E", "area_percent_of_strongest": null, "kinetic_energy_and_motion": "Te 79%, Sb 18%; stretches Sb–Te"}, {"frequency_cm-1": 114, "symmetry": "A1", "area_percent_of_strongest": null, "kinetic_energy_and_motion": "Te 91%; stretches In–Te and Sb–Te"}, {"frequency_cm-1": 129, "symmetry": "E", "area_percent_of_strongest": null, "kinetic_energy_and_motion": "In 48%, Te 47%; stretches In–Te"}, {"frequency_cm-1": 150, "symmetry": "A1", "area_percent_of_strongest": null, "kinetic_energy_and_motion": "In 53%, Te 44%; stretches In–Te"}, {"frequency_cm-1": 169, "symmetry": "A1", "area_percent_of_strongest": null, "kinetic_energy_and_motion": "Sb 57%, Te 37%; stretches Sb–Te"}], "optical_modes_by_where_symmetry_allows_them": {"Raman and infrared": "4A1 + 4E"}, "mean_electronic_permittivity": 23.85}, "ground_state": {"method": "r²SCAN+rVV10", "program": "dft", "energy_above_hull_meV_per_atom": 15, "magnetic_order": "none"}, "notes_on_the_results": {"notes": ["In r²SCAN+rVV10 the crystal has almost no gap, so any laser would be in resonance. So the lines' areas are unsettled, and nothing that rests on them counts as a value.", "Its lines under 50 cm⁻¹ aren't counted among the strongest, in the shares or in the efficiencies. They lie close to the laser's own line, and their areas go nearly as the inverse square of an unsure frequency. As calculated, and in percent of the strongest line above 50 cm⁻¹, the area is 6 at 38 cm⁻¹.", "By the unsettled areas, the line of largest area above 50 cm⁻¹, at 69 cm⁻¹ and of symmetry A1, has an efficiency of 270274 × 10⁻⁹ per cm and steradian, and 36% of the area of all the transverse lines above 50 cm⁻¹. Together, they have 758020 × 10⁻⁹ per cm and steradian.", "The line at 169 cm⁻¹ is 66% as strong as the strongest, so the calculation's error could make them change places.", "In the vibration at 69 cm⁻¹, with the largest move of an atom taken as 0.1 Å, the first-order changes of length include +0.01 to +0.03 Å for In–Te (2.89 to 3.12 Å long, and changing most at 3.12) and +0.01 to +0.06 Å for Sb–Te (2.98 to 3.18 Å long, and changing most at 3.18).", "With a least direct gap of only 0.75 eV in r²SCAN+rVV10, the Raman strengths are rough, and in our test a gap of 1.2 eV gave ZnO the wrong strongest line. They grow fast as a gap narrows, so any error in the gap shows in them, and a laser of 2.33 eV that is near the real gap, or above it, gives other strengths, by resonance.", "Spin–orbit coupling, which this spectrum leaves out, closes the crystal's calculated gap, and if it closes the real one these values don't hold."]}, "run_times": {"this_property": ["r²SCAN+rVV10 finite-difference Γ-point phonons with their ground state (5 atoms, 338 k-points): 35 s on 16 vCPUs (AMD EPYC).", "r²SCAN DFPT permittivity and Born charges with their ground state (5 atoms, 338 k-points, 968-point k-mesh for the density and further k-points of its own for the field's response): 3.9 min on 4 vCPUs (Intel Xeon 6975P-C).", "r²SCAN DFPT Raman tensors and χ⁽²⁾ with their ground state (5 atoms, 64 k-points, 1,323-point k-mesh for the density and further k-points of its own for the field's response): 9.5 min on 16 vCPUs (AMD EPYC).", "Together these used 2.9 vCPU-hours."]}}